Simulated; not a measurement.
{"formula": "C6H8Li2O4", "space_group": "P-1", "property": "orbital make-up of the electronic states", "method": {"name": "r²SCAN+rVV10, with Löwdin's projections of the states", "program": "our DFT code", "known_error": "In our tests on 61 crystals, our DFT code and VASP agreed within 0.05 eV on a centre and 1 point on a share nine times in ten, but another choice of orbitals often changes a share by 10 to 60% of itself, and typically moves a centre by 0.1 eV, or by 0.3 for an early metal's d and 0.7 for a metal's p."}, "notes": ["Our DFT code projects the states on free atoms' orbitals, made orthogonal by Löwdin's method, and our own script averages over energy, so counts and shares are approximate.", "A shell's centre is the mean energy of the middle 80% of its filled states, over all its element's atoms, and its marks are the means around their 10% and 90% points. Its count includes its share of the bonds, so a formally empty shell has one too.", "Energies are from the valence-band top, and states are counted down to −12 eV. A shell may have gaps between its marks, so its centre is a mean and needn't be a level. Weight in a distant band can pull a mark far out, and the centre too.", "The shares of the highest filled and the lowest empty state are means over any states that are degenerate with them. Those within 0.3 eV can differ, since a flatter band nearby can outweigh that state.", "The rest of the states lies in shells that aren't named, such as most elements' outer s, or in no orbital, as between the atoms. Most metals' empty p shells aren't projected on, so their neighbours' counts and shares take in part of that weight.", "The remaining notes are on the crystal's structure and ground state.", "The gap in r²SCAN+rVV10 is typically 20 to 30% too narrow, by our tests."], "caution": "Some of these results are doubtful; see the notes after them.", "structure": {"cell": {"a": 6.157, "b": 9.837, "c": 12.011, "alpha": 102.95, "beta": 101.68, "gamma": 89.8}, "sites": [["Li", "2i", 0.0984, 0.392, 0.4421], ["Li", "2i", 0.1134, 0.1966, 0.5984], ["Li", "2i", 0.3837, 0.6436, 0.4007], ["Li", "2i", 0.3992, 0.9246, 0.5577], ["H", "2i", -0.006, 0.2917, 0.9017], ["H", "2i", 0.071, 0.9184, 0.8236], ["H", "2i", 0.0391, 0.6321, 0.8062], ["H", "2i", 0.1074, 0.1474, 0.9553], ["H", "2i", 0.1452, 0.5161, 0.8951], ["H", "2i", 0.197, 0.1357, 0.2592], ["H", "2i", 0.1914, 0.192, 0.8345], ["H", "2i", 0.2772, 0.9577, 0.0659], ["H", "2i", 0.2449, 0.6924, 0.9349], ["H", "2i", 0.2921, 0.5083, 0.1801], ["H", "2i", 0.2902, 0.7584, 0.7337], ["H", "2i", 0.391, 0.8114, 0.1165], ["H", "2i", 0.3642, 0.3999, 0.0552], ["H", "2i", 0.4701, 0.9812, 0.2014], ["H", "2i", 0.4408, 0.2388, 0.1808], ["H", "2i", 0.4707, 0.5747, 0.105], ["C", "2i", 0.0271, 0.9151, 0.6423], ["C", "2i", 0.0608, 0.0597, 0.2456], ["C", "2i", 0.0509, 0.1863, 0.8762], ["C", "2i", 0.1373, 0.9097, 0.2054], ["C", "2i", 0.1887, 0.6041, 0.8611], ["C", "2i", 0.2259, 0.8565, 0.3159], ["C", "2i", 0.2765, 0.4536, 0.6828], ["C", "2i", 0.3311, 0.9157, 0.1436], ["C", "2i", 0.3728, 0.5668, 0.7917], ["C", "2i", 0.426, 0.4824, 0.133], ["C", "2i", 0.4343, 0.6959, 0.7498], ["C", "2i", 0.4743, 0.338, 0.3611], ["O", "2i", 0.0259, 0.1988, 0.4311], ["O", "2i", 0.1268, 0.4876, 0.6065], ["O", "2i", 0.1478, 0.7429, 0.3266], ["O", "2i", 0.1522, 0.0088, 0.6278], ["O", "2i", 0.3485, 0.4396, 0.3764], ["O", "2i", 0.3523, 0.3331, 0.6714], ["O", "2i", 0.3708, 0.9328, 0.394], ["O", "2i", 0.4737, 0.7376, 0.5666]], "relaxed_in": "r²SCAN+rVV10", "starting_structure": "a measured one from the Crystallography Open Database"}, "values": {"filled_shells": {"H 1s": {"electrons_per_atom": 0.7, "centre_eV": -4.53, "lower_mark_eV": -10.6, "upper_mark_eV": -2.1}, "C 2p": {"electrons_per_atom": 2.6, "centre_eV": -4.2, "lower_mark_eV": -7.7, "upper_mark_eV": -1.6}, "O 2p": {"electrons_per_atom": 4.8, "centre_eV": -2.6, "lower_mark_eV": -6.4, "upper_mark_eV": -0.2}}, "shares_within_0.3_eV_of_the_valence_band_top_percent": {"O 2p": 83, "C 2p": 12, "H 1s": 2, "the rest": 3}, "shares_within_0.3_eV_of_the_conduction_band_bottom_percent": {"C 2p": 48, "O 2p": 28, "H 1s": 11, "the rest": 13}, "shares_of_the_highest_filled_state_percent": {"O 2p": 74, "C 2p": 19, "H 1s": 3, "the rest": 4}, "shares_of_the_lowest_empty_state_percent": {"C 2p": 39, "O 2p": 22, "H 1s": 19, "the rest": 19}}, "ground_state": {"method": "r²SCAN+rVV10", "program": "our DFT code", "energy_above_hull_meV_per_atom": 77, "magnetic_order": "none"}, "notes_on_the_results": {"notes": ["What a shell has below the lowest energy that is counted, as in the 2s bands of N, O and F, is left out, so its count can be short. That limit may run through a band here, so the marks and centres of H 1s may depend on it."]}, "run_times": {"this_property": ["Our DFT code, r²SCAN+rVV10 single point with density of states (80 atoms, 36 k-points, 270-point k-mesh for the density of states): 2.9 min on 16 vCPUs (AMD EPYC)."]}}